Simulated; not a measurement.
{"formula": "Ba2Zn6Ga3", "space_group": "P-62m", "property": "electric field gradients and quadrupole couplings", "method": {"name": "r²SCAN", "program": "dft", "known_error": "In our tests on 74 crystals, 83 quadrupole couplings of various elements lay typically 10% from the measured ones, and within 25% four times in five, though small ones can be far off."}, "caution": "Some of these results are doubtful; see the notes after them.", "values": {"sites": null}, "structure": {"cell": {"a": 8.075, "c": 4.272}, "sites": [["Ba", "2c", "1/3", "2/3", 0], ["Zn", "3f", 0.1803, 0, 0], ["Zn", "3g", 0.711, 0, 0.5], ["Ga", "3g", 0.3504, 0, 0.5]], "relaxed_in": "r²SCAN", "starting_structure": "a calculated one from the Alexandria database"}, "ground_state": {"method": "r²SCAN", "program": "dft", "energy_above_hull_meV_per_atom": 102, "magnetic_order": "none"}, "notes_on_the_results": {"notes": ["The gradients are for atoms at rest. Vzz is the tensor's principal value of largest size, in 10²¹ V/m², and η its asymmetry. C_Q is the size of eQVzz/h, for ⁶⁹Ga, which has spin 3/2 and Q = +171 mb (Stone, IAEA, INDC(NDS)-0833, 2021). A site's number counts its element's sites in the structure's order. None is given as a value, since a gradient at Ga didn't settle.", "The gradient at Ga didn't settle, since its Vzz of about +0.98 changes by 0.31 on a coarser mesh of k-points.", "Vzz at other sites: Ba +1.53, Zn1 +3.36 (with η = 0.95, so of unsure sign), Zn2 −5.85.", "At another element's site that isn't called unsure, a coarser mesh of k-points may change the gradient by up to a quarter, or by 0.04 × 10²¹ V/m² where it is small."]}, "run_times": {"this_property": ["r²SCAN single point with electric field gradients (11 atoms, 960 k-points): 16 s on 16 vCPUs (AMD EPYC).", "r²SCAN single point with electric field gradients (11 atoms, 432 k-points): 44 s on 4 vCPUs (AMD EPYC).", "Together these used 7.2 vCPU-minutes."]}}